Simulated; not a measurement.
{"formula": "CsSmGeSe4", "space_group": "P2_12_12_1", "property": "relaxed structure and ground state", "method": {"name": "LDA", "program": "our DFT code", "in_general": "The crystal is relaxed with density functional theory in our DFT code, a plane-wave PAW code, using LDA, the local density approximation, with spin. DFT starts from a learned potential's guess (PET-MAD or PET-OMat) where that lies near the starting structure, and from the starting structure too where the guess goes far. A few collinear magnetic orders are tried wherever a moment survives, and the relaxation keeps the starting symmetry unless such an order lowers it. All this is at 0 K, for perfectly ordered crystals, without zero-point energy, spin–orbit coupling, a Hubbard U or long-range dispersion forces.", "caveats": ["Sm's empty 4f level may really lie below the conduction band, and narrow the gap.", "Holding 4f in the core can leave false steps in formation energy against La and Lu, which keep it in the valence. We haven't measured them in LDA. A frozen 4f shell overstates the lanthanides' contraction. In our r²SCAN tests against measured cells, insulators' volumes were typically 2% too large with Pr or Nd and 1 to 2% too small with Dy to Tm, against 0.5% too large with Y, La or Lu.", "Its PAW files were made for PBE, and in tests two programs' LDA formation energies typically differed by 0.01 eV per atom, and by 0.02 in oxides.", "Our PAW files hold the 4f electrons of Sm in the core, as those of a trivalent ion, so its 4f moments and levels are left out unless a method treats that shell by name."]}, "notes": ["Sm is calculated as trivalent, with its 4f electrons held in the core, so their moment and levels are left out. Its PAW file is pslibrary's, regenerated by Quantum ESPRESSO 7.5's atomic code with an added f projector that was set by agreement with VASP.", "Holding 4f in the core can leave false steps in formation energy against La and Lu, which keep it in the valence. We haven't measured them in LDA. A frozen 4f shell overstates the lanthanides' contraction. In our r²SCAN tests against measured cells, insulators' volumes were typically 2% too large with Pr or Nd and 1 to 2% too small with Dy to Tm, against 0.5% too large with Y, La or Lu. Sm's empty 4f level may really lie below the conduction band, and narrow the gap."], "values": {"volume_Å3_per_atom": 29.17, "density_g_per_cm3": 5.46, "formation_energy_eV_per_atom": -1.16, "band_gap_eV": 1.46, "least_direct_gap_eV": 1.54, "magnetic_order_without_4f_moments": "none"}, "structure": {"cell": {"a": 6.604, "b": 6.929, "c": 17.846}, "sites": [["Cs", "4a", -0.0135, 0.0085, 0.0304], ["Sm", "4a", 0.2056, 0.5142, 0.7264], ["Ge", "4a", 0.2113, 0.0199, 0.3365], ["Se", "4a", 0.0497, 0.7338, 0.858], ["Se", "4a", 0.0672, 0.5166, 0.085], ["Se", "4a", 0.0932, 0.2609, 0.8511], ["Se", "4a", 0.1028, 0.0873, 0.2143]], "relaxed_in": "LDA", "starting_structure": "a measured one from the Crystallography Open Database", "before_relaxation": {"space_group": "P2_12_12_1", "cell": {"a": 6.707, "b": 7.067, "c": 18.334}, "sites": [["Cs", "4a", 0.007, 0.0073, 0.0307], ["Sm", "4a", 0.2068, 0.5184, 0.7265], ["Ge", "4a", 0.2108, 0.0177, 0.3356], ["Se", "4a", 0.0556, 0.7395, 0.8564], ["Se", "4a", 0.0641, 0.5145, 0.0879], ["Se", "4a", 0.0958, 0.2576, 0.8492], ["Se", "4a", 0.1034, 0.0794, 0.2161]]}}, "measured": ["Measured at 298 K: a = 6.707 Å, b = 7.067 Å and c = 18.334 Å (Martin and Dorhout, Inorganic Chemistry, 2003; COD 4310304). The relaxed volume is 6.0% smaller. In the measured cell, the relaxed fractional coordinates put every atom within 0.14 Å of its measured place."], "notes_on_the_results": {"notes": ["Relaxed CsSmGeSe₄: space group P2_12_12_1, 28 atoms in the primitive cell, 29.17 Å³ per atom, 5.46 g/cm³", "Neighbours: Cs has 9 Se (8 at 3.41 to 3.89 and 1 at 4.36 Å) and 3 Ge (1 at 4.00, 1 at 4.34 and 1 at 4.46 Å) [1 more Se at 4.54 Å]. Sm has 7 Se at 2.92 to 3.04 Å. Ge has 4 Se at 2.31 to 2.36 Å [GeSe₄ tetrahedron, angles 102 to 116°]. Se1 and Se3 have 1 Ge at 2.35 to 2.36 Å, 2 Sm at 2.93 to 2.98 Å and 2 Cs at 3.64 to 3.89 Å. Se2 has 1 Ge at 2.31 Å, 1 Sm at 2.94 Å and 4 Cs (3 at 3.46 to 3.69 and 1 at 4.36 Å). Se4 has 1 Ge at 2.34 Å, 2 Sm at 2.92 and 3.04 Å and 1 Cs at 3.41 Å. The shortest Sm–Ge distance is 3.46 Å.", "DFT ends in this structure both from the starting structure and from a learned potential's guess.", "Formation energy: −1.160 eV per atom, from bcc Cs (space group Im-3m), rhombohedral Sm (space group R-3m), Ge (space group Fd-3m) and trigonal Se (space group P3_121).", "Magnetism: no moments survive from a start with parallel spins. Sm's 4f moment is left out, since its 4f electrons are held in the core.", "Band gap (LDA): 1.46 eV, indirect, from Γ to the zone-boundary point k = (0.5, 0, 0). The least direct gap is 1.54 eV, at Γ. Here k is in the reciprocal axes of the conventional cell."]}, "run_times": {"this_calculation": ["The learned potential PET-OMat, first guess at the structure, which DFT may not use (28 atoms): 8 s on 4 vCPUs (AMD EPYC).", "Our DFT code, LDA single point, 3 runs (28 atoms): from 83 s (12 k-points, spin-polarised) to 2.8 min (60 k-points) on 4 vCPUs, summing to 5.7 min.", "Our DFT code, LDA relaxation, 2 runs (28 atoms): 1.7 min (8 k-points, 6 steps) and 3.5 min (12 k-points, 8 steps) on 4 vCPUs (AMD EPYC).", "Our DFT code, LDA single point with band energies (28 atoms, 12 k-points, bands at 33 k-points): 2.2 min on 16 vCPUs (Intel Xeon).", "Our DFT code, LDA single point with band energies (28 atoms, 12 k-points, bands at 8 k-points): 1.9 min on 4 vCPUs (Intel Xeon).", "Together these used 87 vCPU-minutes."]}}